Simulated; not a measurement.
{"formula": "BaPt2CuZn4", "space_group": "R-3m", "property": "electric field gradients and quadrupole couplings", "method": {"name": "r²SCAN", "program": "dft", "known_error": "These runs use's own PAW data, which differ from the ground state's."}, "notes": ["The gradients are for atoms at rest. Vzz is the tensor's principal value of largest size. A coupling is the size of eQVzz/h, for the isotope's tabulated quadrupole moment Q (Stone, IAEA, INDC(NDS)-0833, 2021). A site's number counts its element's sites in the structure's order.", "Spin–orbit coupling is left out, which can move the gradients at and beside Pt. In our tests it moved some heavy elements' by next to nothing, and Bi's in Bi₂Se₃ by over half.", "We haven't compared a gradient at Pt with measurement, so the known error doesn't cover it."], "caution": "Some of these results are doubtful; see the notes after them.", "structure": {"cell": {"a": 4.282, "c": 27.987}, "sites": [["Ba", "3a", 0, 0, 0], ["Pt", "6c", 0, 0, 0.2277], ["Cu", "3b", 0, 0, 0.5], ["Zn", "6c", 0, 0, 0.1339], ["Zn", "6c", 0, 0, 0.4136]], "relaxed_in": "r²SCAN", "starting_structure": "a calculated one from the Alexandria database"}, "values": {"sites": {"Ba": {"Vzz_1e21_V_per_m2": -11.6, "asymmetry": 0.0, "isotope": "137Ba", "quadrupole_coupling_size_MHz": 66.1, "highest_NQR_line_MHz": 33.0}, "Pt": {"Vzz_1e21_V_per_m2": 6.16, "asymmetry": 0.0, "Vzz_axis": "along c (towards a neighbouring Zn)"}, "Cu": {"Vzz_1e21_V_per_m2": 1.75, "asymmetry": 0.0, "isotope": "63Cu", "quadrupole_coupling_size_MHz": 9.29, "highest_NQR_line_MHz": 4.65}, "Zn1": {"Vzz_1e21_V_per_m2": 2.61, "asymmetry": 0.0, "isotope": "67Zn", "quadrupole_coupling_size_MHz": 7.7, "highest_NQR_line_MHz": 2.31}, "Zn2": {"Vzz_1e21_V_per_m2": 4.58, "asymmetry": 0.0, "isotope": "67Zn", "quadrupole_coupling_size_MHz": 13.5, "highest_NQR_line_MHz": 4.05}}}, "ground_state": {"method": "r²SCAN", "program": "dft", "energy_above_hull_meV_per_atom": 92, "magnetic_order": "none"}, "notes_on_the_results": {"notes": ["By Löwdin's projections in the DFT code, Pt's d orbitals hold 9.35 electrons, and dxy + dx²−y² − (dxz + dyz)/2 − dz² is 0.00, with z along the axis of Vzz. These counts move charge from anions to cations, so they compare only between sites with like neighbours, and to about 0.03 electron. A positive imbalance makes Vzz more positive, but uneven p orbitals, which aren't counted, often outweigh it.", "The gradient at Pt is what is left of large parts that cancel.", "At Ba, Cu, Zn1 and Zn2, a coarser mesh of k-points may change the gradient by up to a quarter, or by 0.04 × 10²¹ V/m² where it is small."]}, "run_times": {"this_property": ["r²SCAN single point with electric field gradients (8 atoms, 3,200 k-points): 88 s on 4 vCPUs (Intel Xeon).", "r²SCAN single point with electric field gradients on a coarser k-mesh as a check (8 atoms, 1,350 k-points): 69 s on 4 vCPUs (Intel Xeon).", "r²SCAN single point (8 atoms, 722 k-points, spin-polarised): 35 s on 16 vCPUs (AMD EPYC).", "Together these used 20 vCPU-minutes."]}}